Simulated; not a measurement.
{"formula": "Sr2Ni3PdGe4", "space_group": "P-4m2", "property": "relaxed structure and formation energy", "method": {"name": "r²SCAN", "program": "dft", "known_error": "On alloys and other crystals with few anions or none in our tests, it missed measured formation enthalpies by 0.05 eV per atom and volumes by 1.5% on average. Its competing phases and elements may have used any of our builds. Put on one zero, their energies agreed within 0.13 meV per atom in nine of ten, but about one magnetic run in fifty ended in another state."}, "notes": ["A learned potential took the relaxation's first steps, and DFT finished it. No distortion of lower symmetry was looked for, except any that an order of spins or orbitals brings, so the crystal may be unstable against one.", "The hull is built from a list of measured and predicted phases of these elements, in the same method. Most of those were relaxed by a learned potential and then loosely by DFT, which in a few left the potential's cell as it was.", "In our tests the cohesive energies of 22 transition metals missed by 0.4 eV per atom on average, and a compound carries its elements' errors in proportion.", "The states at the Fermi level are averaged over about 0.1 eV.", "A label such as Ni1 counts that element's sites, in the structure's order.", "Our list of phases has no other structure of this formula, so none was compared."], "structure": {"cell": {"a": 4.236, "c": 9.935}, "sites": [["Sr", "2g", 0, 0.5, 0.2542], ["Ni", "1a", 0, 0, 0], ["Ni", "2g", 0, 0.5, 0.6198], ["Pd", "1b", 0.5, 0.5, 0], ["Ge", "1c", 0.5, 0.5, 0.5], ["Ge", "1d", 0, 0, 0.5], ["Ge", "2g", 0, 0.5, 0.8703]], "relaxed_in": "r²SCAN", "before_relaxation": {"source": "a calculated one from the Alexandria database", "space_group": "P-4m2", "cell": {"a": 4.256, "c": 10.095}, "sites": [["Sr", "2g", 0, 0.5, 0.2548], ["Ni", "1a", 0, 0, 0], ["Ni", "2g", 0, 0.5, 0.6222], ["Pd", "1b", 0.5, 0.5, 0], ["Ge", "1c", 0.5, 0.5, 0.5], ["Ge", "1d", 0, 0, 0.5], ["Ge", "2g", 0, 0.5, 0.8689]]}}, "values": {"formation_energy_eV_per_atom": -0.531, "energy_above_hull_meV_per_atom": 45, "cohesive_energy_eV_per_atom": 4.25, "band_gap_eV": 0.0, "states_at_fermi_level_per_eV_per_atom": 0.53, "unenhanced_sommerfeld_coefficient_mJ_per_K2_per_mol_of_atoms": 1.26, "density_g_per_cm3": 6.97, "volume_Å3_per_atom": 17.83, "magnetic_order": "none", "dimensions_of_bonding": 3, "is_polar": false, "nearest_neighbours_Å": {"Ni–Ge": 2.43, "Pd–Ge": 2.48, "Sr–Ge": 3.23}, "neighbours": {"Sr": "8 Ge (4 at 3.23 and 4 at 3.24 Å), 6 Ni (4 at 3.25 and 2 at 3.30 Å) and 2 Pd at 3.30 Å [1 more Ge at 3.81 Å]", "Ni1": "4 Ge at 2.48 Å, 4 Pd at 3.00 Å and 4 Sr at 3.30 Å", "Ni2": "5 Ge (4 at 2.43 and 1 at 2.49 Å) and 4 Sr at 3.25 Å", "Pd": "4 Ge at 2.48 Å, 4 Ni at 3.00 Å and 4 Sr at 3.30 Å", "Ge1 and Ge2": "4 Ni at 2.43 Å, 4 Ge at 3.00 Å and 4 Sr at 3.23 Å", "Ge3": "3 Ni (2 at 2.48 and 1 at 2.49 Å), 2 Pd at 2.48 Å and 4 Sr at 3.24 Å [1 more Sr at 3.81 Å]"}, "shortest_distances_of_other_pairs_Å": {"Ni–Ni": 3.83}, "lowest_mixture_of_other_formulas": [{"formula": "SrNi5Ge3", "space_group": "Cmcm", "share_of_atoms": 0.54, "formation_energy_eV_per_atom": -0.428, "structure_is_from": "Alexandria"}, {"formula": "Sr2PdGe3", "space_group": "Fmmm", "share_of_atoms": 0.36, "formation_energy_eV_per_atom": -0.753, "structure_is_from": "Alexandria"}, {"formula": "SrPd2Ge2", "space_group": "I4/mmm", "share_of_atoms": 0.1, "formation_energy_eV_per_atom": -0.731, "structure_is_from": "the Materials Project"}], "energy_above_that_mixture_meV_per_atom": 45}, "notes_on_the_results": {"notes": ["The formation energy is relative to fcc Sr (ferromagnetic in r²SCAN, unlike the real metal; the moments lower that metal by about 8 meV per Sr atom), ferromagnetic fcc Ni, fcc Pd (ferromagnetic in r²SCAN, unlike the real metal; the moments lower that metal by about 10 meV per Pd atom) and diamond Ge.", "No lower state came from starting with parallel or opposed spins."]}, "run_times": {"relaxation_and_ground_state": ["The learned potential PET-OMat, first guess at the structure, which DFT may not use (10 atoms): 10 s on 4 vCPUs (AMD EPYC).", "r²SCAN single point, 8 runs (10 atoms): from 13 s (200 k-points, light settings) to 32 s (196 k-points, spin-polarised, light settings) on 4 vCPUs (AMD EPYC), summing to 3.0 min.", "r²SCAN single point, 3 runs (20 atoms, spin-polarised, light settings): from 24 s (100 k-points) to 29 s (128 k-points) on 16 vCPUs (AMD EPYC), summing to 78 s.", "r²SCAN relaxation (10 atoms, 216 k-points, 5 steps): 31 s on 4 vCPUs (AMD EPYC).", "r²SCAN single point with band energies (10 atoms, 256 k-points, bands at 126 k-points): 20 s on 16 vCPUs (AMD EPYC).", "Together these used 41 vCPU-minutes."]}}